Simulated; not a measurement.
{"material": "amorphous Y₂O₃ on InAs", "family": "amorphous insulators on silicon, germanium and other cubic channels", "design": {"channel": "InAs", "host": "Y", "guest": "Y", "share": 0.3, "nitrogen": 0}, "what": "one periodic stack of amorphous Y₂O₃ and InAs(001), with two interfaces", "formula": "In48Y58As40O99", "method": "A stack is periodic, with two abrupt interfaces on InAs(001), and has no native oxide, interlayer, hydrogen or fixed charge. Both of the channel's faces end in In. The insulator has just enough extra anions to take the electrons of the faces' cut bonds. The insulator was melted and quenched between the faces by the learned potential PET-MAD, with every mass set to 25 u, under restraints that keep the channel whole, its back bonds free of anions, the anions apart and the film unpolarised. Then r²SCAN relaxed it for up to about eight steps at one k-point, with the channel's inner planes held, and lined up the two sides by the potentials at their atoms. The insulator's edges are medians over 6 cells of the glass alone, which PET-MAD quenched and r²SCAN relaxed. They are from PBE0 with 1/ε∞ of exact exchange, in one snapshot of PET-MAD's zero-point and 300 K vibrations. The channel's edges are HSE06's at r²SCAN's lattice, with the valence edge raised as spin–orbit coupling raises r²SCAN's. The code is our DFT code, but for the channel's lattice and spin–orbit shift and the glass's ε∞, which are VASP's.", "check_against_measurements": {"summary": "This method failed its check, against internal photoemission from one group on 12 channels and photoemission from seven groups on silicon. Between channels, a change in the insulator's conduction edge over the channel's valence edge was 0.68 eV off (root mean square), where 0.5 was allowed and predicting no change gives 0.70. A change of insulator was 0.69 eV off for electrons, against 0.64, and 0.87 for holes, against 0.92. Without silica, both were about twice as far off as predicting no change. Against internal photoemission, the conduction edges of insulators other than silica lay 0.5 eV too low on silicon, on average, and 0.5 eV too high on germanium. Barriers for holes were 0.7 eV too high on average, and Al₂O₃'s and HfO₂'s on silicon 0.9 to 2.3 eV too high. Nine of the alloy channels weren't compared, SiGe among them. The channel's gap, which the barrier for electrons subtracts, is unchecked, as are the density, the permittivity and the bonds.", "properties": {}}, "caveats": ["The potential feels no long-range field, and it sets where the ions near the interface end up, and so the interface's dipole. Melting eight pairs again in r²SCAN moved their mean barriers by up to 0.7 eV, and the standard errors leave that out.", "A stack has a gap if r²SCAN gives it over 0.3 eV at its one k-point. The others are averaged in, and the mean is unsound if they are the majority.", "By our own rule, a cell is partly crystallised if its cations' strongest Bragg peak is over half a perfect crystal's. Glassy ones have 0.15 to 0.4 of it, and some lie between.", "The hybrid's gaps of these glasses can miss those of real films by about 2 eV either way. Silica's is 9.9 eV against a measured 8.9 (Afanas'ev and Stesmans, 2000)."], "this_stack": {"electron_barrier_ev": 2.779, "hole_barrier_ev": 2.449, "r2scan_gap_at_one_k_point_ev": 1.227}, "mean_of_all_stacks": {"electron_barrier_ev": 2.838, "hole_barrier_ev": 2.389, "percent_with_a_gap": 100.0}, "partly_crystallised": false, "strongest_bragg_peak_of_the_cations": 0.283, "mean_atom_of_the_channel_faces": {"bonds_to_insulator_anions": 2.188, "bonds_to_insulator_cations": 0.062, "bonds_along_the_face": 0.0, "share_with_under_four_bonds": 0.0}, "largest_force_left_ev_angstrom": 0.503, "quench_ps": 13.8, "structure_from_learned_potential": {"lattice_angstrom": [[12.219, 0.0, 0.0], [0.0, 12.219, 0.0], [0.0, 0.0, 33.402]], "sites_fractional": [["In", 0.9616, 0.9982, 0.4601], ["In", 0.2651, 0.2479, 0.4641], ["In", 0.0098, 0.4796, 0.4671], ["In", 0.2501, 0.7506, 0.4642], ["In", 0.5427, 0.02, 0.4608], ["In", 0.7527, 0.2677, 0.45], ["In", 0.5633, 0.5737, 0.448], ["In", 0.7869, 0.7619, 0.4486], ["As", 0.1446, 0.3802, 0.4163], ["As", 0.3871, 0.1212, 0.4168], ["As", 0.1142, 0.8769, 0.4183], ["As", 0.3817, 0.6448, 0.413], ["As", 0.624, 0.3937, 0.4081], ["As", 0.8809, 0.1395, 0.4086], ["As", 0.6427, 0.8864, 0.4097], ["As", 0.896, 0.6102, 0.4122], ["In", 0.0155, 0.2637, 0.3661], ["In", 0.2493, 0.9989, 0.3702], ["In", 0.0048, 0.7528, 0.3666], ["In", 0.2594, 0.5081, 0.3672], ["In", 0.4975, 0.2499, 0.3663], ["In", 0.7579, 0.0102, 0.363], ["In", 0.5088, 0.7639, 0.3651], ["In", 0.7597, 0.5079, 0.3635], ["As", 0.125, 0.125, 0.3201], ["As", 0.375, 0.375, 0.3201], ["As", 0.125, 0.625, 0.3201], ["As", 0.375, 0.875, 0.3201], ["As", 0.625, 0.125, 0.3201], ["As", 0.875, 0.375, 0.3201], ["As", 0.625, 0.625, 0.3201], ["As", 0.875, 0.875, 0.3201], ["In", 0.0, 0.0, 0.2744], ["In", 0.25, 0.25, 0.2744], ["In", 0.0, 0.5, 0.2744], ["In", 0.25, 0.75, 0.2744], ["In", 0.5, 0.0, 0.2744], ["In", 0.75, 0.25, 0.2744], ["In", 0.5, 0.5, 0.2744], ["In", 0.75, 0.75, 0.2744], ["As", 0.125, 0.375, 0.2286], ["As", 0.375, 0.125, 0.2286], ["As", 0.125, 0.875, 0.2286], ["As", 0.375, 0.625, 0.2286], ["As", 0.625, 0.375, 0.2286], ["As", 0.875, 0.125, 0.2286], ["As", 0.625, 0.875, 0.2286], ["As", 0.875, 0.625, 0.2286], ["In", 0.0, 0.25, 0.1829], ["In", 0.25, 0.0, 0.1829], ["In", 0.0, 0.75, 0.1829], ["In", 0.25, 0.5, 0.1829], ["In", 0.5, 0.25, 0.1829], ["In", 0.75, 0.0, 0.1829], ["In", 0.5, 0.75, 0.1829], ["In", 0.75, 0.5, 0.1829], ["As", 0.125, 0.125, 0.1372], ["As", 0.375, 0.375, 0.1372], ["As", 0.125, 0.625, 0.1372], ["As", 0.375, 0.875, 0.1372], ["As", 0.625, 0.125, 0.1372], ["As", 0.875, 0.375, 0.1372], ["As", 0.625, 0.625, 0.1372], ["As", 0.875, 0.875, 0.1372], ["In", 0.9895, 0.0099, 0.0909], ["In", 0.2481, 0.2529, 0.0918], ["In", 0.9921, 0.5098, 0.0901], ["In", 0.251, 0.754, 0.0909], ["In", 0.5035, 0.9922, 0.0905], ["In", 0.7468, 0.2521, 0.0911], ["In", 0.5, 0.5022, 0.0915], ["In", 0.7505, 0.75, 0.0875], ["As", 0.1218, 0.3822, 0.0483], ["As", 0.3711, 0.1217, 0.0454], ["As", 0.1378, 0.9066, 0.0448], ["As", 0.384, 0.6366, 0.0455], ["As", 0.6273, 0.3798, 0.0442], ["As", 0.8645, 0.1315, 0.0413], ["As", 0.6133, 0.8654, 0.0403], ["As", 0.887, 0.6394, 0.0383], ["In", 0.994, 0.2683, 0.0006], ["In", 0.212, 0.0638, 0.9947], ["In", 0.0092, 0.8197, 0.9953], ["In", 0.2568, 0.5051, 0.0072], ["In", 0.4772, 0.2672, 0.0047], ["In", 0.7401, 0.9959, 0.9974], ["In", 0.517, 0.7071, 0.9869], ["In", 0.7674, 0.4855, 0.9962], ["O", 0.7215, 0.6405, 0.7959], ["Y", 0.6447, 0.2639, 0.9143], ["O", 0.1298, 0.9866, 0.733], ["Y", 0.5553, 0.7151, 0.8042], ["Y", 0.16, 0.1448, 0.9025], ["O", 0.0184, 0.5029, 0.593], ["O", 0.508, 0.9122, 0.6063], ["Y", 0.357, 0.6693, 0.9071], ["Y", 0.3769, 0.7801, 0.5969], ["O", 0.4297, 0.4299, 0.575], ["O", 0.3028, 0.359, 0.6393], ["Y", 0.6895, 0.9138, 0.6283], ["Y", 0.5397, 0.4461, 0.7321], ["O", 0.5933, 0.2345, 0.5614], ["Y", 0.0655, 0.6644, 0.7915], ["O", 0.728, 0.7602, 0.8929], ["O", 0.456, 0.6937, 0.5465], ["O", 0.4704, 0.998, 0.8833], ["O", 0.2538, 0.6273, 0.6068], ["O", 0.1582, 0.2775, 0.5795], ["O", 0.8686, 0.8678, 0.4874], ["O", 0.233, 0.786, 0.8864], ["Y", 0.8802, 0.4354, 0.5532], ["Y", 0.6434, 0.329, 0.6142], ["Y", 0.7812, 0.4539, 0.7945], ["O", 0.8537, 0.8587, 0.7366], ["O", 0.3596, 0.5996, 0.6921], ["Y", 0.675, 0.5886, 0.6454], ["Y", 0.2389, 0.0026, 0.5282], ["Y", 0.1514, 0.1459, 0.698], ["O", 0.4458, 0.158, 0.6235], ["Y", 0.1748, 0.3875, 0.8474], ["O", 0.75, 0.7944, 0.5762], ["O", 0.7882, 0.4937, 0.8571], ["O", 0.9396, 0.0727, 0.7931], ["Y", 0.3352, 0.269, 0.5757], ["O", 0.2172, 0.6292, 0.5085], ["O", 0.4041, 0.8479, 0.8014], ["O", 0.8775, 0.9308, 0.6342], ["Y", 0.3974, 0.5181, 0.6322], ["O", 0.3329, 0.8166, 0.6606], ["O", 0.5566, 0.9422, 0.5153], ["O", 0.7068, 0.4225, 0.9402], ["O", 0.9106, 0.3971, 0.9757], ["O", 0.496, 0.2007, 0.9465], ["Y", 0.8382, 0.6708, 0.8518], ["O", 0.3049, 0.8869, 0.4902], ["O", 0.8544, 0.6012, 0.6719], ["Y", 0.9364, 0.2262, 0.7579], ["O", 0.3561, 0.3336, 0.507], ["Y", 0.0397, 0.2, 0.5365], ["Y", 0.7607, 0.7061, 0.7314], ["O", 0.5062, 0.6332, 0.8615], ["O", 0.6276, 0.5858, 0.7081], ["Y", 0.2596, 0.8672, 0.7555], ["Y", 0.4207, 0.9939, 0.6638], ["O", 0.8586, 0.8863, 0.979], ["Y", 0.1978, 0.6887, 0.6718], ["Y", 0.5457, 0.3233, 0.5073], ["O", 0.4116, 0.9141, 0.7226], ["Y", 0.2754, 0.5245, 0.7447], ["O", 0.673, 0.6389, 0.97], ["O", 0.9233, 0.6023, 0.7599], ["O", 0.0734, 0.2289, 0.8462], ["Y", 0.3763, 0.5409, 0.528], ["Y", 0.0957, 0.9208, 0.6108], ["O", 0.2684, 0.0819, 0.844], ["O", 0.2343, 0.5666, 0.9489], ["O", 0.597, 0.0063, 0.677], ["O", 0.4522, 0.8125, 0.943], ["O", 0.2554, 0.9072, 0.5849], ["O", 0.4404, 0.5657, 0.7744], ["Y", 0.5343, 0.9572, 0.7687], ["Y", 0.4534, 0.4696, 0.8328], ["O", 0.8877, 0.1187, 0.7059], ["O", 0.1318, 0.5215, 0.6864], ["O", 0.7231, 0.026, 0.5731], ["Y", 0.1125, 0.0645, 0.8077], ["O", 0.9211, 0.8156, 0.8251], ["O", 0.3532, 0.3729, 0.9888], ["Y", 0.6067, 0.7782, 0.5337], ["O", 0.469, 0.5713, 0.9448], ["Y", 0.8137, 0.7341, 0.9488], ["Y", 0.9194, 0.1772, 0.6407], ["Y", 0.3327, 0.2228, 0.7668], ["O", 0.4632, 0.1235, 0.7929], ["O", 0.0377, 0.2884, 0.6697], ["O", 0.3499, 0.3242, 0.8183], ["Y", 0.5235, 0.0591, 0.5672], ["Y", 0.3666, 0.4098, 0.926], ["Y", 0.8126, 0.94, 0.7965], ["O", 0.5946, 0.195, 0.8581], ["O", 0.1398, 0.2065, 0.76], ["O", 0.5397, 0.4182, 0.6577], ["O", 0.3085, 0.5099, 0.8722], ["Y", 0.4828, 0.7322, 0.6956], ["O", 0.9614, 0.5719, 0.516], ["O", 0.3277, 0.1358, 0.7004], ["O", 0.3713, 0.1146, 0.5423], ["Y", 0.6334, 0.215, 0.7966], ["O", 0.8658, 0.3804, 0.7389], ["Y", 0.4263, 0.2692, 0.675], ["Y", 0.6545, 0.9327, 0.8815], ["Y", 0.8815, 0.413, 0.9091], ["Y", 0.8771, 0.92, 0.5512], ["O", 0.053, 0.0136, 0.5583], ["Y", 0.3244, 0.9122, 0.8545], ["O", 0.0633, 0.0563, 0.6524], ["O", 0.8222, 0.2453, 0.9028], ["O", 0.1519, 0.5053, 0.7922], ["O", 0.6871, 0.064, 0.7644], ["O", 0.7432, 0.3407, 0.5078], ["O", 0.1589, 0.1401, 0.4922], ["Y", 0.9701, 0.944, 0.7006], ["O", 0.6563, 0.6896, 0.4795], ["O", 0.5109, 0.6636, 0.6333], ["Y", 0.8924, 0.7458, 0.632], ["O", 0.6287, 0.165, 0.4798], ["O", 0.1672, 0.8861, 0.8132], ["O", 0.8142, 0.2651, 0.8063], ["O", 0.7373, 0.4692, 0.5978], ["O", 0.5736, 0.2571, 0.7215], ["Y", 0.9591, 0.5009, 0.7078], ["O", 0.8886, 0.5977, 0.9191], ["O", 0.6355, 0.8768, 0.8182], ["O", 0.036, 0.6592, 0.8556], ["O", 0.28, 0.2771, 0.8944], ["O", 0.7877, 0.0149, 0.8565], ["O", 0.3662, 0.3686, 0.7294], ["O", 0.9821, 0.3475, 0.5052], ["O", 0.524, 0.4949, 0.4992], ["O", 0.0979, 0.1674, 0.9665], ["O", 0.719, 0.7626, 0.6613], ["Y", 0.0755, 0.6015, 0.9156], ["Y", 0.0578, 0.8458, 0.8715], ["O", 0.6474, 0.0077, 0.9447], ["Y", 0.0868, 0.6349, 0.5562], ["O", 0.046, 0.0247, 0.873], ["O", 0.5229, 0.3991, 0.8898], ["O", 0.9994, 0.7833, 0.5779], ["O", 0.5942, 0.7878, 0.7438], ["Y", 0.6951, 0.1349, 0.7026], ["Y", 0.7623, 0.1723, 0.5383], ["Y", 0.127, 0.3987, 0.63], ["O", 0.0158, 0.7744, 0.9353], ["O", 0.609, 0.4008, 0.7908], ["O", 0.7446, 0.2172, 0.6466], ["O", 0.2807, 0.0356, 0.938], ["Y", 0.8974, 0.1516, 0.8563], ["O", 0.1953, 0.7055, 0.7422], ["O", 0.0563, 0.4364, 0.8931], ["Y", 0.4607, 0.0, 0.9476], ["Y", 0.6191, 0.5553, 0.9101], ["Y", 0.416, 0.1777, 0.8615], ["O", 0.8955, 0.0865, 0.5095], ["O", 0.8911, 0.2518, 0.5775], ["O", 0.05, 0.7978, 0.6631]]}, "structure_after_r2scan": {"lattice_angstrom": [[12.219, 0.0, 0.0], [0.0, 12.219, 0.0], [0.0, 0.0, 33.402]], "sites_fractional": [["In", 0.9718, 0.9924, 0.463], ["In", 0.2502, 0.2213, 0.4642], ["In", 0.0334, 0.4758, 0.4736], ["In", 0.2378, 0.7274, 0.4702], ["In", 0.5484, 0.0053, 0.4574], ["In", 0.7537, 0.2604, 0.4502], ["In", 0.5637, 0.5614, 0.4499], ["In", 0.7877, 0.7462, 0.4526], ["As", 0.1442, 0.3699, 0.4172], ["As", 0.3875, 0.1121, 0.4166], ["As", 0.1207, 0.8689, 0.4213], ["As", 0.3805, 0.64, 0.4165], ["As", 0.6289, 0.3887, 0.407], ["As", 0.8846, 0.1314, 0.4103], ["As", 0.6499, 0.8721, 0.4091], ["As", 0.9026, 0.6027, 0.4144], ["In", 0.0115, 0.2607, 0.3668], ["In", 0.2484, 0.9948, 0.3701], ["In", 0.0023, 0.7491, 0.3682], ["In", 0.2576, 0.5046, 0.3688], ["In", 0.4964, 0.2483, 0.3668], ["In", 0.7575, 0.0083, 0.364], ["In", 0.5048, 0.7592, 0.3664], ["In", 0.7632, 0.51, 0.3643], ["As", 0.125, 0.125, 0.3201], ["As", 0.375, 0.375, 0.3201], ["As", 0.125, 0.625, 0.3201], ["As", 0.375, 0.875, 0.3201], ["As", 0.625, 0.125, 0.3201], ["As", 0.875, 0.375, 0.3201], ["As", 0.625, 0.625, 0.3201], ["As", 0.875, 0.875, 0.3201], ["In", 0.0, 0.0, 0.2744], ["In", 0.25, 0.25, 0.2744], ["In", 0.0, 0.5, 0.2744], ["In", 0.25, 0.75, 0.2744], ["In", 0.5, 0.0, 0.2744], ["In", 0.75, 0.25, 0.2744], ["In", 0.5, 0.5, 0.2744], ["In", 0.75, 0.75, 0.2744], ["As", 0.125, 0.375, 0.2286], ["As", 0.375, 0.125, 0.2286], ["As", 0.125, 0.875, 0.2286], ["As", 0.375, 0.625, 0.2286], ["As", 0.625, 0.375, 0.2286], ["As", 0.875, 0.125, 0.2286], ["As", 0.625, 0.875, 0.2286], ["As", 0.875, 0.625, 0.2286], ["In", 0.0, 0.25, 0.1829], ["In", 0.25, 0.0, 0.1829], ["In", 0.0, 0.75, 0.1829], ["In", 0.25, 0.5, 0.1829], ["In", 0.5, 0.25, 0.1829], ["In", 0.75, 0.0, 0.1829], ["In", 0.5, 0.75, 0.1829], ["In", 0.75, 0.5, 0.1829], ["As", 0.125, 0.125, 0.1372], ["As", 0.375, 0.375, 0.1372], ["As", 0.125, 0.625, 0.1372], ["As", 0.375, 0.875, 0.1372], ["As", 0.625, 0.125, 0.1372], ["As", 0.875, 0.375, 0.1372], ["As", 0.625, 0.625, 0.1372], ["As", 0.875, 0.875, 0.1372], ["In", 0.9905, 0.0063, 0.0893], ["In", 0.2471, 0.2529, 0.0916], ["In", 0.9932, 0.5072, 0.0895], ["In", 0.2497, 0.7545, 0.0902], ["In", 0.5023, 0.9926, 0.0904], ["In", 0.7477, 0.2495, 0.0897], ["In", 0.5007, 0.5002, 0.0909], ["In", 0.75, 0.7487, 0.0868], ["As", 0.1158, 0.3739, 0.0473], ["As", 0.3634, 0.116, 0.0466], ["As", 0.1315, 0.8957, 0.0425], ["As", 0.3779, 0.6295, 0.0454], ["As", 0.6224, 0.3737, 0.0434], ["As", 0.8555, 0.1184, 0.0399], ["As", 0.6012, 0.854, 0.042], ["As", 0.8799, 0.6287, 0.0378], ["In", 0.9844, 0.2572, 0.0006], ["In", 0.2057, 0.0569, 0.9948], ["In", 0.9963, 0.7962, 0.9964], ["In", 0.2547, 0.4935, 0.0063], ["In", 0.4737, 0.2556, 0.0043], ["In", 0.7274, 0.9746, 0.9958], ["In", 0.5067, 0.6928, 0.9851], ["In", 0.7578, 0.4754, 0.9928], ["O", 0.7023, 0.6167, 0.7937], ["Y", 0.6275, 0.2549, 0.9106], ["O", 0.1084, 0.9666, 0.7315], ["Y", 0.5345, 0.6897, 0.8001], ["Y", 0.1421, 0.1243, 0.9015], ["O", 0.0062, 0.4837, 0.5933], ["O", 0.5001, 0.8734, 0.5946], ["Y", 0.3422, 0.6506, 0.9054], ["Y", 0.3475, 0.766, 0.5862], ["O", 0.4185, 0.4068, 0.5722], ["O", 0.2886, 0.341, 0.6362], ["Y", 0.6723, 0.8879, 0.6252], ["Y", 0.5214, 0.4224, 0.7297], ["O", 0.5781, 0.2106, 0.5577], ["Y", 0.0574, 0.6387, 0.7898], ["O", 0.7058, 0.7294, 0.8899], ["O", 0.4384, 0.6643, 0.5421], ["O", 0.4535, 0.9755, 0.8807], ["O", 0.2343, 0.6119, 0.6018], ["O", 0.1467, 0.25, 0.5796], ["O", 0.8758, 0.8559, 0.4873], ["O", 0.216, 0.765, 0.8852], ["Y", 0.8669, 0.4178, 0.5517], ["Y", 0.624, 0.3087, 0.6104], ["Y", 0.7606, 0.4295, 0.7923], ["O", 0.8336, 0.8367, 0.7362], ["O", 0.3462, 0.5784, 0.6885], ["Y", 0.6638, 0.5625, 0.6447], ["Y", 0.2205, 0.9849, 0.5333], ["Y", 0.1304, 0.1259, 0.6973], ["O", 0.4277, 0.1363, 0.6193], ["Y", 0.1586, 0.3636, 0.8451], ["O", 0.7416, 0.7743, 0.5747], ["O", 0.7805, 0.4696, 0.8539], ["O", 0.9197, 0.0515, 0.7918], ["Y", 0.3233, 0.2475, 0.5739], ["O", 0.1861, 0.58, 0.502], ["O", 0.3825, 0.8248, 0.7976], ["O", 0.8589, 0.9083, 0.635], ["Y", 0.3856, 0.5, 0.6279], ["O", 0.3205, 0.7869, 0.6536], ["O", 0.5409, 0.924, 0.5114], ["O", 0.6944, 0.4115, 0.9376], ["O", 0.8992, 0.383, 0.9744], ["O", 0.5016, 0.1759, 0.9494], ["Y", 0.8219, 0.6484, 0.8476], ["O", 0.2655, 0.8193, 0.5207], ["O", 0.8424, 0.5826, 0.6725], ["Y", 0.9123, 0.2037, 0.7558], ["O", 0.3403, 0.3128, 0.5058], ["Y", 0.026, 0.1846, 0.5368], ["Y", 0.7438, 0.6825, 0.7297], ["O", 0.4862, 0.6145, 0.859], ["O", 0.617, 0.5572, 0.7071], ["Y", 0.2387, 0.8463, 0.753], ["Y", 0.3856, 0.9687, 0.6568], ["O", 0.8483, 0.8666, 0.9801], ["Y", 0.1845, 0.6665, 0.6686], ["Y", 0.531, 0.2955, 0.5032], ["O", 0.3853, 0.8918, 0.7174], ["Y", 0.2603, 0.5022, 0.7408], ["O", 0.6646, 0.6276, 0.9694], ["O", 0.9109, 0.5841, 0.7599], ["O", 0.0543, 0.2082, 0.8455], ["Y", 0.3628, 0.5094, 0.5231], ["Y", 0.0827, 0.9059, 0.6137], ["O", 0.2443, 0.0555, 0.8457], ["O", 0.2226, 0.547, 0.9473], ["O", 0.5677, 0.9803, 0.6701], ["O", 0.4361, 0.7951, 0.9417], ["O", 0.255, 0.9312, 0.5972], ["O", 0.423, 0.5391, 0.7724], ["Y", 0.5112, 0.9305, 0.7641], ["Y", 0.436, 0.4464, 0.8311], ["O", 0.8608, 0.0979, 0.7045], ["O", 0.1198, 0.4992, 0.6844], ["O", 0.7102, 0.0043, 0.5712], ["Y", 0.0929, 0.045, 0.8066], ["O", 0.8922, 0.8055, 0.8292], ["O", 0.3485, 0.3597, 0.9875], ["Y", 0.5879, 0.7626, 0.5362], ["O", 0.4562, 0.5591, 0.9443], ["Y", 0.8024, 0.7223, 0.9444], ["Y", 0.8971, 0.16, 0.6405], ["Y", 0.3167, 0.2019, 0.763], ["O", 0.4387, 0.0961, 0.7911], ["O", 0.0187, 0.2689, 0.6698], ["O", 0.3315, 0.3002, 0.8158], ["Y", 0.5086, 0.0367, 0.5641], ["Y", 0.3468, 0.3936, 0.9239], ["Y", 0.7888, 0.9209, 0.7946], ["O", 0.5672, 0.1874, 0.8553], ["O", 0.1263, 0.1837, 0.7595], ["O", 0.5227, 0.3943, 0.6552], ["O", 0.2906, 0.4894, 0.8701], ["Y", 0.4675, 0.7134, 0.6889], ["O", 0.9446, 0.5583, 0.5175], ["O", 0.3057, 0.1136, 0.696], ["O", 0.3583, 0.0954, 0.5373], ["Y", 0.6119, 0.1894, 0.794], ["O", 0.8522, 0.3626, 0.7384], ["Y", 0.4079, 0.2468, 0.6715], ["Y", 0.632, 0.9034, 0.878], ["Y", 0.8691, 0.3954, 0.907], ["Y", 0.8684, 0.8997, 0.551], ["O", 0.0451, 0.9906, 0.5587], ["Y", 0.3061, 0.8881, 0.8515], ["O", 0.0374, 0.0389, 0.6525], ["O", 0.8042, 0.2287, 0.9007], ["O", 0.1387, 0.4813, 0.7894], ["O", 0.6622, 0.0384, 0.7603], ["O", 0.7381, 0.3231, 0.5087], ["O", 0.1391, 0.1092, 0.4905], ["Y", 0.947, 0.9244, 0.7001], ["O", 0.6523, 0.6776, 0.4825], ["O", 0.5034, 0.6359, 0.6298], ["Y", 0.8783, 0.7262, 0.6318], ["O", 0.63, 0.1495, 0.4773], ["O", 0.1474, 0.8643, 0.8116], ["O", 0.791, 0.2403, 0.8033], ["O", 0.7261, 0.4449, 0.5974], ["O", 0.549, 0.2293, 0.7198], ["Y", 0.9477, 0.4819, 0.7078], ["O", 0.8761, 0.5794, 0.9181], ["O", 0.6134, 0.8519, 0.8146], ["O", 0.018, 0.6427, 0.8528], ["O", 0.2648, 0.2563, 0.8928], ["O", 0.7533, 0.0037, 0.8528], ["O", 0.3477, 0.3462, 0.7257], ["O", 0.9872, 0.3367, 0.5071], ["O", 0.5129, 0.4666, 0.4959], ["O", 0.0886, 0.1561, 0.9666], ["O", 0.7024, 0.7389, 0.6599], ["Y", 0.0628, 0.5847, 0.9129], ["Y", 0.0382, 0.8275, 0.8698], ["O", 0.6352, 0.9629, 0.9429], ["Y", 0.0737, 0.6158, 0.5576], ["O", 0.0228, 0.0058, 0.8728], ["O", 0.505, 0.3882, 0.8899], ["O", 0.9915, 0.7655, 0.5796], ["O", 0.5723, 0.7635, 0.7399], ["Y", 0.6669, 0.1064, 0.6984], ["Y", 0.7503, 0.1517, 0.5373], ["Y", 0.1118, 0.375, 0.6292], ["O", 0.0015, 0.7566, 0.9348], ["O", 0.5886, 0.3754, 0.7886], ["O", 0.7205, 0.1964, 0.6445], ["O", 0.271, 0.025, 0.9387], ["Y", 0.8757, 0.1295, 0.855], ["O", 0.1809, 0.6831, 0.7394], ["O", 0.0445, 0.4193, 0.8913], ["Y", 0.4493, 0.9804, 0.9451], ["Y", 0.6033, 0.5453, 0.9083], ["Y", 0.3936, 0.1539, 0.8576], ["O", 0.8884, 0.0711, 0.5106], ["O", 0.8794, 0.232, 0.5769], ["O", 0.0367, 0.78, 0.6638]]}, "definitions": "The barrier for holes is the channel's valence edge less the insulator's, and that for electrons is the insulator's conduction edge less the channel's. By our own rule, the glass's valence edge passes over one filled level for every 20 anions, which in oxides usually puts it 0.2 to 0.7 eV under the highest, and with nitrogen can put it further. Its conduction edge passes over up to as many empty levels that are spread over fewer than ten atoms.", "run_times": ["r²SCAN and HSE06 on the channel's crystal in our DFT code (8 atoms): 52 s on 16 vCPUs (AMD EPYC).", "melt, quench and vibrations of the glass with PET-MAD, 6 runs (100 atoms): 794 to 1,457 s each on 4 vCPUs (AMD EPYC, Intel Xeon).", "r²SCAN relaxation of the glass in our DFT code, 6 runs (100 atoms): 71 to 793 s each on 16 vCPUs (AMD EPYC, Intel Xeon).", "levels of the glass in our DFT code, once with HSE06 and twice with dielectric-dependent PBE0, 6 runs (100 atoms): 268 to 374 s each on 16 vCPUs (AMD EPYC, Intel Xeon).", "melt and quench of the insulator on the channel with PET-MAD, 10 runs (245 atoms): 550 to 1,357 s each on 16 vCPUs (AMD EPYC, Intel Xeon).", "r²SCAN relaxation of the stack in our DFT code, 10 runs (245 atoms): 278 to 586 s each on 16 vCPUs (AMD EPYC, Intel Xeon)."]}